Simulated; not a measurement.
{"formula": "TiTaIrPt", "space_group": "I-4m2", "property": "electric field gradients and quadrupole couplings", "method": {"name": "r²SCAN", "program": "dft", "known_error": "These runs use the DFT code's usual PAW data, as the ground state did."}, "notes": ["The gradients are for atoms at rest. Vzz is the tensor's principal value of largest size. A coupling is the size of eQVzz/h, for the isotope's tabulated quadrupole moment Q (Stone, IAEA, INDC(NDS)-0833, 2021).", "Spin–orbit coupling is left out, which can move the gradients at and beside Ta, Ir and Pt. In our tests it moved some heavy elements' by next to nothing, and Bi's in Bi₂Se₃ by over half.", "We haven't compared a gradient at Pt with measurement, so the known error doesn't cover it.", "The gradients are those of the magnetic state, whose order, uneven filling of the orbitals or slight distortion can give a site a gradient or an asymmetry that the structure's symmetry forbids. Where it makes a site's atoms differ, the largest is given. An NQR line leaves out the hyperfine field of that order, which would split it."], "caution": "Some of these results are doubtful; see the notes after them.", "values": {"sites": {"Ti": {"Vzz_1e21_V_per_m2": 1.42, "asymmetry": 0.01, "isotope": "49Ti", "quadrupole_coupling_size_MHz": 8.45, "highest_NQR_line_MHz": 1.81}, "Ta": {"Vzz_1e21_V_per_m2": -2.06, "asymmetry": 0.07, "isotope": "181Ta", "quadrupole_coupling_size_MHz": 158, "highest_NQR_line_MHz": 33.8}, "Ir": {"Vzz_1e21_V_per_m2": -6.03, "asymmetry": 0.0, "Vzz_axis": "along c", "isotope": "191Ir", "quadrupole_coupling_size_MHz": 119, "highest_NQR_line_MHz": 59.5}, "Pt": {"Vzz_1e21_V_per_m2": 2.96, "asymmetry": 0.0}}}, "structure": {"cell": {"a": 4.015, "c": 7.7}, "sites": [["Ti", "2a", 0, 0, 0], ["Ta", "2b", 0, 0, 0.5], ["Ir", "2c", 0, 0.5, 0.25], ["Pt", "2d", 0, 0.5, 0.75]], "relaxed_in": "r²SCAN", "starting_structure": "a calculated one from the Alexandria database"}, "ground_state": {"method": "r²SCAN", "program": "dft", "energy_above_hull_meV_per_atom": 50, "magnetic_order": "antiferromagnetic", "kind_of_order_is_decided_in_this_method": false}, "notes_on_the_results": {"notes": ["By Löwdin's projections in the DFT code, Ir's d orbitals hold 7.96 electrons, and dxy + dx²−y² − (dxz + dyz)/2 − dz² is +0.01, with z along the axis of Vzz. These counts move charge from anions to cations, so they compare only between sites with like neighbours, and to about 0.03 electron. A positive imbalance makes Vzz more positive, but uneven p orbitals, which aren't counted, often outweigh it.", "The gradient at Pt is what is left of large parts that cancel.", "The gradient at Ir is less sure than the known error says.", "At Ti, Ta and Pt, a coarser mesh of k-points may change the gradient by up to a quarter, or by 0.04 × 10²¹ V/m² where it is small.", "The remaining notes are on the crystal's structure and ground state.", "The magnetic order is undecided, since the lowest states are too close to rank with confidence. Only some starts reach its moments, and DFT often gives such a metal moments that the real one lacks, so this one's may not be real."]}, "run_times": {"this_property": ["r²SCAN single point with electric field gradients (8 atoms, 3,200 k-points, spin-polarised): 7.5 min on 16 vCPUs (Intel Xeon).", "r²SCAN single point with electric field gradients on a coarser k-mesh as a check (8 atoms, 1,728 k-points, spin-polarised): 95 s on 16 vCPUs (Intel Xeon).", "r²SCAN single point (8 atoms, 1,728 k-points, spin-polarised): 4.9 min on 16 vCPUs (AMD EPYC).", "Together these used 3.7 vCPU-hours."]}}